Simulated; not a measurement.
{"formula": "NaBa3TaS6", "space_group": "R-3c", "property": "spin–orbit splittings at the band edges", "method": {"name": "r²SCAN with spin–orbit coupling", "program": "dft", "known_error": "In our tests on 11 semiconductors with no atom heavier than tellurium, r²SCAN's split-off energies were typically 5% under the measured ones (in Carrier and Wei, arXiv:cond-mat/0403409), while its gaps are usually too narrow, and its spin splittings have had only one test against measurement (Sakano et al., arXiv:1205.3005)."}, "notes": ["The bands, and so the gap, were made self-consistent with spin–orbit coupling, with no atom moved.", "The crystal has an inversion, which with time reversal keeps every level twofold, so no band's spins are split.", "The remaining notes are on the crystal's structure and ground state.", "The gap in r²SCAN+rVV10 is typically 20 to 30% too narrow, by our tests.", "With spin–orbit coupling a gap in r²SCAN+rVV10 is usually too narrow, so it needn't be nearer the real one than the gap without."], "structure": {"cell": {"a": 11.891, "c": 14.07}, "sites": [["Na", "6a", 0, 0, 0.25], ["Ba", "18e", 0.3702, 0, 0.25], ["Ta", "6b", 0, 0, 0], ["S", "36f", 0.0242, 0.1789, 0.397]], "relaxed_in": "r²SCAN+rVV10", "starting_structure": "a guess, made by putting other elements into another crystal's structure, and relaxing or resizing it with learned potentials"}, "values": {"r²SCAN_gap_without_the_coupling_eV": 1.65, "r²SCAN_gap_with_the_coupling_eV": 1.51, "valence_top_at": "Γ", "conduction_bottom_at": "Γ", "valence_spin_splitting_meV": 0, "valence_spin_splitting_coefficient_α_eV_Å": 0, "conduction_spin_splitting_meV": 0, "conduction_spin_splitting_coefficient_α_eV_Å": 0}, "ground_state": {"method": "r²SCAN+rVV10", "program": "dft", "energy_above_hull_meV_per_atom": 0, "magnetic_order": "none"}, "notes_on_the_results": {"notes": ["Without the coupling, the conduction edge at Γ has three levels within 277 meV. With it, the second pair of levels there lies 209 meV higher than the first, and the third 359 meV higher. The closest fit to one threefold level has a split-off energy of 222 meV. That doesn't count as a value, since the fit misses one of the levels by 44 meV.", "Without the coupling, the valence edge isn't a threefold level that lies clear of the other bands, so it gets no split-off energy."]}, "run_times": {"this_property": ["r²SCAN single point, 2 runs (22 atoms): 15 s (3×3×3 k-mesh) and 24 s (80 k-points) on 4 vCPUs (Intel Xeon).", "r²SCAN single point with band energies (22 atoms, 3×3×3 k-mesh, bands at 27 k-points): 15 s on 16 vCPUs (Intel Xeon).", "r²SCAN single point with band energies (22 atoms, 3×3×3 k-mesh, bands at 9 k-points): 23 s on 4 vCPUs (Intel Xeon).", "r²SCAN+SOC single point with band energies (22 atoms, 3×3×3 k-mesh, with a search for the band edges over many further k-points): 31 s on 16 vCPUs (Intel Xeon).", "Together these used 16 vCPU-minutes."]}}